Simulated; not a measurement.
{"formula": "MgGeSe3", "space_group": "P2_1/m", "property": "electronic permittivity and Born charges", "method": {"name": "HSE06 perturbation theory, with the ions held, on the structure from r²SCAN+rVV10", "program": "dft", "known_error": "In our tests of HSE06 on 19 crystals without moments, the electronic permittivity was typically 2% from the measured one, and at worst 35% too low."}, "notes": ["The indices and the reflectance, at normal incidence, hold well below the gap and above the vibrations, and the polarisability is by Clausius and Mossotti's relation. A single permittivity is a mean over directions, and the single index and the reflectance follow from the mean electronic permittivity. The principal indices are listed lowest first, and the birefringence is their spread.", "Tensors have x along a and y in the plane of a and b, and a Born tensor is that of the atom at its site's listed position, with a row for each direction of the field. An element's sites are numbered in the structure's order.", "The structure's stability wasn't tested in HSE06."], "caution": "Some of these results are doubtful; see the notes after them.", "values": {"electronic_permittivity": 6.13, "refractive_index": 2.48, "principal_refractive_indices": [2.301, 2.541, 2.579], "birefringence": 0.279, "reflectance_below_the_gap": 0.18, "electronic_polarisability_Å3_per_formula_unit": 19.6, "electronic_permittivity_tensor": [[6.55, 0, -0.36], [0, 6.46, 0], [-0.36, 0, 5.39]], "born_charges_e": [{"site": "Mg", "mean": 2.22, "tensor": [[2.46, 0, 0.54], [0, 2.26, 0], [-0.39, 0, 1.94]]}, {"site": "Ge", "mean": 2.72, "tensor": [[3.03, 0, -0.59], [0, 3.21, 0], [-0.08, 0, 1.92]]}, {"site": "Se1", "mean": -1.77, "tensor": [[-1.71, 0, 0.44], [0, -1.23, 0], [0.76, 0, -2.36]]}, {"site": "Se2", "mean": -1.58, "tensor": [[-2.5, 0, -0.45], [0, -1.44, 0], [-0.11, 0, -0.8]]}, {"site": "Se3", "mean": -1.6, "tensor": [[-1.3, 0, 0.06], [0, -2.79, 0], [-0.18, 0, -0.71]]}]}, "structure": {"cell": {"a": 6.377, "b": 3.78, "c": 10.915, "beta": 99.06}, "sites": [["Mg", "2e", 0.0984, 0.25, 0.1711], ["Ge", "2e", 0.3198, 0.25, 0.7376], ["Se", "2e", 0.1869, 0.25, 0.9267], ["Se", "2e", 0.6673, 0.25, 0.7076], ["Se", "2e", 0.8654, 0.25, 0.3724]], "relaxed_in": "r²SCAN+rVV10", "starting_structure": "a calculated one from the Alexandria database"}, "ground_state": {"method": "r²SCAN+rVV10", "program": "dft", "energy_above_hull_meV_per_atom": 92, "magnetic_order": "none"}, "notes_on_the_results": {"notes": ["Those differ slightly, which adds to the error of any difference between the runs, and can by itself fail a check.", "The field's first k-mesh was too coarse, so HSE06's response is from a finer one.", "Light that passes straight through the layers has indices of 2.541 and 2.555, which differ by 0.014.", "Where the gap without exact exchange is narrow or closed, as it is here, HSE06's electronic permittivity can be far off.", "The remaining notes are on the crystal's structure and ground state.", "At its size, the gap in r²SCAN+rVV10 is typically 20 to 40% too narrow, by our tests, and can be under half the real one."]}, "run_times": {"this_property": ["HSE06 single point (10 atoms, 36 k-points): 29 s on 16 vCPUs (Intel Xeon).", "HSE06 DFPT permittivity and Born charges with their ground state (10 atoms, 36 k-points): 20 min on 32 vCPUs (Intel Xeon).", "r²SCAN DFPT permittivity and Born charges with their ground state (10 atoms, 36 k-points): 2.2 min on 16 vCPUs (Intel Xeon).", "r²SCAN DFPT permittivity and Born charges with their ground state (10 atoms, 80 k-points, 180-point k-mesh for the density and further k-points of its own for the field's response): 73 s on 16 vCPUs (Intel Xeon).", "HSE06 DFPT permittivity and Born charges with their ground state (10 atoms, 150 k-points, further k-points of its own for the field's response): 28 min on 32 vCPUs (Intel Xeon).", "Together these used 27 vCPU-hours."]}}